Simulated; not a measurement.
{"formula": "Cs2Ag2BaI6", "space_group": "C2/m", "property": "orbital make-up of the electronic states", "method": {"name": "r²SCAN+rVV10, with Löwdin's projections of the states", "program": "our DFT code", "known_error": "In our tests on 61 crystals, our DFT code and VASP agreed within 0.05 eV on a centre and 1 point on a share nine times in ten, but another choice of orbitals often changes a share by 10 to 60% of itself, and typically moves a centre by 0.1 eV, or by 0.3 for an early metal's d and 0.7 for a metal's p."}, "notes": ["Our DFT code projects the states on free atoms' orbitals, made orthogonal by Löwdin's method, and our own script averages over energy, so counts and shares are approximate.", "A shell's centre is the mean energy of the middle 80% of its filled states, over all its element's atoms, and its marks are the means around their 10% and 90% points. Its count includes its share of the bonds, so a formally empty shell has one too.", "Energies are from the valence-band top, and states are counted down to −12 eV, or −17 for Cs 5p, Ba 5p and I 5p. A shell may have gaps between its marks, so its centre is a mean and needn't be a level. Weight in a distant band can pull a mark far out, and the centre too.", "The shares of the highest filled and the lowest empty state are means over any states that are degenerate with them. Those within 0.3 eV can differ, since a flatter band nearby can outweigh that state.", "The empty d shell of Ba is projected on for the shares, and not for the counts.", "The empty d shell of Cs isn't projected on, so the other atoms' shares take in part of that weight.", "The d shell of Ba is wide enough to take in part of the neighbours' states, so its weight in the filled states can be too high.", "These states are calculated without spin–orbit coupling, which would split Ba 5p, Cs 5p and I 5p.", "The remaining notes are on the crystal's structure and ground state.", "r²SCAN+rVV10 puts Cu's and Ag's filled d levels too high, so such a compound's gap is typically 1 to 2 eV too narrow, and can close."], "caution": "Some of these results are doubtful; see the notes after them.", "values": {"filled_shells": {"Cs 5p": {"electrons_per_atom": 6.0, "centre_eV": -7.73, "lower_mark_eV": -7.8, "upper_mark_eV": -7.7}, "Ag 4d": {"electrons_per_atom": 9.9, "centre_eV": -2.88, "lower_mark_eV": -3.6, "upper_mark_eV": -1.0}, "Ba 5p": {"electrons_per_atom": 6.0, "centre_eV": -12.57, "lower_mark_eV": -12.8, "upper_mark_eV": -11.4}, "I 5p": {"electrons_per_atom": 5.7, "centre_eV": -1.44, "lower_mark_eV": -3.2, "upper_mark_eV": -0.5}}, "shares_within_0.3_eV_of_the_valence_band_top_percent": {"I 5p": 77, "Ag 4d": 20, "Ba 5d": 1, "the rest": 2}, "shares_within_0.3_eV_of_the_conduction_band_bottom_percent": {"Ba 5d": 15, "I 5p": 15, "Ag 4d": 2, "the rest": 68}, "shares_of_the_highest_filled_state_percent": {"I 5p": 78, "Ag 4d": 20, "the rest": 2}, "shares_of_the_lowest_empty_state_percent": {"I 5p": 12, "Ba 5d": 4, "Ag 4d": 2, "the rest": 82}}, "structure": {"cell": {"a": 15.662, "b": 8.697, "c": 8.8, "beta": 119.44}, "sites": [["Cs", "4i", 0.2411, 0, 0.712], ["Ag", "4i", 0.4442, 0, 0.313], ["Ba", "2a", 0, 0, 0], ["I", "4i", 0.2446, 0, 0.1497], ["I", "8j", 0.062, 0.2539, 0.3309]], "relaxed_in": "r²SCAN+rVV10", "starting_structure": "a calculated one from the Alexandria database"}, "ground_state": {"method": "r²SCAN+rVV10", "program": "our DFT code", "energy_above_hull_meV_per_atom": 88, "magnetic_order": "none"}, "notes_on_the_results": {"notes": ["The highest energy at which Cs 5p holds most of the states is −7.67 eV, and the next band begins 3.85 eV above that. The highest energy at which Ba 5p holds most of the states is −12.67 eV, and the next band begins 0.70 eV above that.", "The rest of the states lies in shells that aren't named, such as most elements' outer s, or in no orbital, as between the atoms. At the conduction-band bottom it is so large that the named shells are a poor description. Most metals' empty p shells aren't projected on, so their neighbours' counts and shares take in part of that weight.", "The remaining notes are on the crystal's structure and ground state.", "The crystal's relaxation moved far from the starting structure."]}, "run_times": {"this_property": ["Our DFT code, r²SCAN+rVV10 single point with density of states, 2 runs (11 atoms, 4×4×4 k-mesh, 8×8×8 k-mesh for the density of states): 65 s to 1.8 min each on 16 vCPUs (Intel Xeon).", "Of these, the runs added for the analysis of the shells (methods run: r²SCAN+rVV10) used 29 vCPU-minutes.", "Of these, the runs added for the analysis of the band edges (methods run: r²SCAN+rVV10) used 17 vCPU-minutes.", "A calculation may also rest on runs that weren't added for it."]}}